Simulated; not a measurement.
{"title": "GeH₃SiH₃(g) → GeH₂SiH₃* + H*, at neighbouring atoms of two dimers in one row (bare Si and bare Si) on otherwise H-covered Si(001)-2×1", "sort": "dissociative adsorption", "process": "epitaxy on Si from the vapour, or its doping, pretreatment or contamination", "equation": "GeH₃SiH₃(g) → GeH₂SiH₃* + H*", "surface": "H-covered Si(001)-2×1: rows of dimers, eight to a cell. Each dangling bond bears H, except at the reacting site. The site is neighbouring atoms of two dimers in one row (Si and Si), which are bare. What it costs to uncover a site isn't counted. In the equation, * marks a group on the surface.", "molecules": ["germylsilane"], "series": [{"series": "dissociative adsorption, as the reaction changes (crystal: Si; face: (001)-2×1; cover of the other sites: H; at neighbouring atoms of two dimers in one row (bare Si and bare Si))", "what_changes": "the reaction", "here": "GeH₃SiH₃(g) → GeH₂SiH₃* + H*"}, {"series": "dissociative adsorption, as the cover of the other sites changes (reaction: GeH₃SiH₃(g) → GeH₂SiH₃* + H*; crystal: Si; face: (001)-2×1; at neighbouring atoms of two dimers in one row (bare Si and bare Si))", "what_changes": "the cover of the other sites", "here": "H"}, {"series": "dissociative adsorption, as the site changes (reaction: GeH₃SiH₃(g) → GeH₂SiH₃* + H*; crystal: Si; face: (001)-2×1; cover of the other sites: H)", "what_changes": "the site", "here": "at neighbouring atoms of two dimers in one row (bare Si and bare Si)"}], "method": {"slab": "The slab has 7 atomic layers, and was built at the bulk's r²SCAN+rVV10 lattice constants. Its lowest two layers are held, as is the underside's ending of H. The top's reconstruction and cover were chosen, and weren't tested against others. For this record DFT relaxed all but the 64 held atoms of the slab's 158 (Si₁₁₂H₄₆), in a periodic cell of 15.37 by 15.37 Å at 90° (2.36 nm²) that is 27.5 Å high.", "dft": "Plane-wave PAW DFT in our DFT code, with a cutoff of 510 eV (around which the plane waves fade out), the single k-point (0.25, 0.25), Gaussian smearing of 0.02 eV and a dipole correction. Each gas is one molecule in a box, at the same cutoff. Structures were converged on r²SCAN+rVV10's own forces, to 0.03 eV/Å unless a doubt says otherwise, by our optimiser, in which a learned potential only chooses the next point. Each energy is then a single point with a search for lower electronic states, magnetic ones included. The values in HSE06-D3(BJ), rev-vdW-DF2 and RPBE are such single points on r²SCAN+rVV10's structures, and not those methods' own minima or saddles. RPBE has no dispersion term, so can put a state that dispersion binds, as it does a large adsorbed molecule, far too high.", "search": "Paths were searched with the potential PET-MAD (PET-MAD-S 1.6, learned from r²SCAN without spin), with D3(BJ) added. From 2 choices of reacting atoms it relaxed 112 poses with the bonds half made, tried to climb from 20 of them to saddles, and drove the bonds from 10 other starts, and found 18 paths, repeats included. 3 of the lowest paths were then tried in DFT. The record gives one that runs downhill from the gas if there is one, and otherwise the lowest, preferring those without side reactions. Each saddle has a negative curvature in DFT, and was followed down on both sides. A lower path, or another reaction altogether, may exist. Any barrier between the gas and the path's start wasn't searched for in DFT.", "zero_point_terms": "They are harmonic, from the vibrations of 17 atoms at and around the reacting bonds, with all the others held. Each is for r²SCAN+rVV10's own states, and needn't suit a method whose value is between others."}, "known_errors": ["This sort of step missed our check against measurements. Against 3 measured activation energies of hydrides' and HCl's sticking on Si(001) and Ge(001), with zero-point terms added and the lowest of our mechanisms for each, r²SCAN+rVV10 was off by 0.33 eV on average (98% of their mean size), and too low in each. On the same structures the error was 0.26 eV (77%) in HSE06-D3(BJ), 0.21 eV (62%) in rev-vdW-DF2, 0.19 eV (57%) in RPBE. An apparent activation energy of sticking is only a rough measure of the saddle's energy from the gas.", "In 94 random steps of this kind, a second search with two to four times the tries found a path more than 0.1 eV lower, or one with no barrier, in 6, where barriers averaged 1.0 eV. Six slower ones hadn't ended, and neither search can find a mechanism that wasn't among its routes.", "On our structures, mostly of non-metals, VASP's single points repeated 133 of r²SCAN+rVV10's barriers to 0.008 eV on average (1% of their mean size), and 159 reaction energies to 0.012 eV (1%). A finer k-mesh moved such values by under 0.01 eV on average (under 1%), and by 0.17 eV at most.", "Energies are electronic ones, extrapolated to no smearing, with no zero-point, thermal or entropy terms and no spin–orbit coupling. They hold for this slab and coverage, and the slab's size wasn't varied for this case."], "reacting_bonds": {"site_and_mechanism": "GeH₂SiH₃ goes to a surface Si atom and H to the other", "bonds_to_form": ["Ge159–Si15", "H164–Si11"], "bonds_to_break": ["Ge159–H164"]}, "outcome": "One saddle was found on the path.", "values": [{"quantity": "barrier", "definition": "The energy of the saddle less that of the path's start.", "eV": {"r²SCAN+rVV10": 0.05, "HSE06-D3(BJ)": 0.1, "rev-vdW-DF2": 0.05, "RPBE": -0.09}, "agreement": "The slab's 3 methods with dispersion span 0.05 eV. RPBE, without dispersion, has the opposite sign to r²SCAN+rVV10.", "zero_point_term_to_add_eV": {"r²SCAN+rVV10": -0.02}}, {"quantity": "saddle's energy from the gas", "definition": "The energy of the saddle less that of the reactants apart. It's negative where the saddle lies below the gas's level.", "eV": {"r²SCAN+rVV10": -0.37, "HSE06-D3(BJ)": -0.52, "rev-vdW-DF2": -0.58, "RPBE": 0.01}, "agreement": "The slab's 3 methods with dispersion agree on the sign, and span 0.21 eV, or 57% of r²SCAN+rVV10's value.", "zero_point_term_to_add_eV": {"r²SCAN+rVV10": -0.01}}, {"quantity": "reverse barrier", "definition": "The energy of the saddle less that of the path's end.", "eV": {"r²SCAN+rVV10": 2.38, "HSE06-D3(BJ)": 2.43, "rev-vdW-DF2": 2.16, "RPBE": 2.08}, "agreement": "The slab's 3 methods with dispersion span 0.27 eV, or 11% of r²SCAN+rVV10's value.", "zero_point_term_to_add_eV": {"r²SCAN+rVV10": -0.06}}, {"quantity": "largest rise", "definition": "Each method's own largest rise from one state to a later one, between the reactants and the products, among the states that it calculated. In r²SCAN+rVV10 it's from the path's start to the saddle.", "eV": {"r²SCAN+rVV10": 0.05, "HSE06-D3(BJ)": 0.1, "rev-vdW-DF2": 0.05, "RPBE": 0.1}, "agreement": "The slab's 3 methods with dispersion span 0.05 eV.", "zero_point_term_to_add_eV": {"r²SCAN+rVV10": -0.02}}, {"quantity": "adsorption energy", "definition": "The energy of the path's start less that of the reactants apart. It's negative where the gas binds, before it reacts. Only places near the reacting sites were searched.", "eV": {"r²SCAN+rVV10": -0.42, "HSE06-D3(BJ)": -0.62, "rev-vdW-DF2": -0.63, "RPBE": 0.1}, "agreement": "The slab's 3 methods with dispersion agree on the sign, and span 0.21 eV, or 50% of r²SCAN+rVV10's value. RPBE, without dispersion, has the opposite sign to r²SCAN+rVV10.", "zero_point_term_to_add_eV": {"r²SCAN+rVV10": 0.0}}, {"quantity": "reaction energy", "definition": "The energy of the path's end less that of the reactants apart. It's negative where the step releases energy. The product is the minimum in which this path ends, and may not be the lowest.", "eV": {"r²SCAN+rVV10": -2.75, "HSE06-D3(BJ)": -2.95, "rev-vdW-DF2": -2.74, "RPBE": -2.06}, "agreement": "The slab's 3 methods with dispersion agree on the sign, and span 0.21 eV, or 8% of r²SCAN+rVV10's value. RPBE, without dispersion, has the same sign as r²SCAN+rVV10.", "zero_point_term_to_add_eV": {"r²SCAN+rVV10": 0.05}}], "rate_constants": {"about": "log₁₀ of rates in s⁻¹ over one saddle at one site, by harmonic transition-state theory. Each takes its method's energies, and r²SCAN+rVV10's quantum vibrations of the atoms that the zero-point terms cover, with those under 50 cm⁻¹ raised to that. The spread is that of the methods with dispersion. It isn't the whole error, since tunnelling, other paths, anharmonic motion and the other atoms' entropy are left out. None is given where a barrier is too low for the theory, or from a molecule that the method binds by under 3kT. They haven't been checked against measurements, and aren't rates of growth or etching.", "tables": [{"of": "From the gas over the saddle. It's for a free site and an ideal gas at 1 Torr, and holds while adsorbed molecules mostly desorb again. None is given where they would mostly fill the site.", "rates": [{"celsius": 400, "log10_per_second": {"r²SCAN+rVV10": 3.7, "HSE06-D3(BJ)": null, "rev-vdW-DF2": null, "RPBE": 0.8}}, {"celsius": 600, "log10_per_second": {"r²SCAN+rVV10": 3.2, "HSE06-D3(BJ)": 4.1, "rev-vdW-DF2": 4.4, "RPBE": 1.0}, "spread_in_decades": 1.2}, {"celsius": 800, "log10_per_second": {"r²SCAN+rVV10": 2.9, "HSE06-D3(BJ)": 3.7, "rev-vdW-DF2": 3.9, "RPBE": 1.1}, "spread_in_decades": 1.0}, {"celsius": 1000, "log10_per_second": {"r²SCAN+rVV10": 2.8, "HSE06-D3(BJ)": 3.4, "rev-vdW-DF2": 3.6, "RPBE": 1.3}, "spread_in_decades": 0.8}]}, {"of": "From the path's start over the saddle. The molecule can desorb instead, so this doesn't rank gases by how readily they react.", "rates": [{"celsius": 400, "log10_per_second": {"r²SCAN+rVV10": 12.1, "HSE06-D3(BJ)": 11.7, "rev-vdW-DF2": 12.1, "RPBE": null}, "spread_in_decades": 0.4}, {"celsius": 600, "log10_per_second": {"r²SCAN+rVV10": 12.1, "HSE06-D3(BJ)": 11.9, "rev-vdW-DF2": 12.1, "RPBE": null}, "spread_in_decades": 0.2}, {"celsius": 800, "log10_per_second": {"r²SCAN+rVV10": 12.2, "HSE06-D3(BJ)": 12.0, "rev-vdW-DF2": 12.2, "RPBE": null}, "spread_in_decades": 0.2}, {"celsius": 1000, "log10_per_second": {"r²SCAN+rVV10": 12.2, "HSE06-D3(BJ)": 12.0, "rev-vdW-DF2": 12.2, "RPBE": null}, "spread_in_decades": 0.2}]}, {"of": "Backwards from the path's end over the saddle.", "rates": [{"celsius": 400, "log10_per_second": {"r²SCAN+rVV10": -4.6, "HSE06-D3(BJ)": -5.0, "rev-vdW-DF2": -3.0, "RPBE": -2.4}, "spread_in_decades": 2.0}, {"celsius": 600, "log10_per_second": {"r²SCAN+rVV10": -0.6, "HSE06-D3(BJ)": -0.9, "rev-vdW-DF2": 0.7, "RPBE": 1.1}, "spread_in_decades": 1.6}, {"celsius": 800, "log10_per_second": {"r²SCAN+rVV10": 1.9, "HSE06-D3(BJ)": 1.7, "rev-vdW-DF2": 3.0, "RPBE": 3.3}, "spread_in_decades": 1.3}, {"celsius": 1000, "log10_per_second": {"r²SCAN+rVV10": 3.6, "HSE06-D3(BJ)": 3.5, "rev-vdW-DF2": 4.5, "RPBE": 4.9}, "spread_in_decades": 1.0}]}]}, "states": {"about": "All of these are r²SCAN+rVV10's, unless a key names another method. An atom's number is its place in the cell, and a bonded neighbour is any atom within about 1.3 times the sum of the covalent radii, which at a saddle can be a mere contact. Energies count from the surface before the step, with any arriving gas far away. An imaginary wavenumber is from DFT's curvature along a direction that the optimiser's model gave, so its size is a lower limit. Stiff vibrations are the harmonic ones above 1300 cm⁻¹, of the atoms around the reacting bonds alone. Bader's charges are left out where their basins were doubtful, and on a slab with covalent bonds between like atoms, where their signs can mislead. Löwdin's are on another scale, and are too positive by the electrons that their orbitals miss, as their mean shows. Atoms' moments are Hirshfeld's. A slab's gap and edges are those of the whole thin slab at its k-points, surface states and underside included, so they aren't the material's own. Those points omit Γ, so they can overstate even the slab's gap, and serve only to compare states. Where a molecule has no bound empty level, its LUMO is a state of its box. The dipole is the whole cell's, and is positive where its positive end is on top.", "in_order": [{"state": "the surface before the step", "is": "a minimum", "stiff_vibrations_per_cm": [2157, 2160], "bonded_neighbours_Å": {"Si11": "Si27 2.34, Si23 2.34, Si12 2.40", "Si15": "Si31 2.34, Si27 2.34, Si16 2.40"}, "loewdin_charges_e": {"Si11": 0.03, "Si15": 0.02, "mean of all atoms": 0.04}, "moments_muB": {"cell": 0.0, "Si15": -0.57, "Si11": 0.57}, "gap_eV": {"r²SCAN+rVV10": 1.24, "HSE06-D3(BJ)": 1.55}, "band_edges_from_the_vacuum_eV": {"r²SCAN+rVV10": {"highest_filled": -5.13, "lowest_empty": -3.89}, "HSE06-D3(BJ)": {"highest_filled": -5.3, "lowest_empty": -3.74}}, "dipole_e_Å": 0.19}, {"state": "the arriving gas", "is": "a molecule of GeSiH₆", "lengths_Å": {"Ge159–H164": 1.52}, "stiff_vibrations_per_cm": [2136, 2145, 2146, 2218, 2227, 2227], "bonded_neighbours_Å": {"Ge159": "H164 1.52, H165 1.52, H166 1.52, Si160 2.36", "H164": "Ge159 1.52"}, "loewdin_charges_e": {"Ge159": 0.24, "H164": -0.03, "mean of all atoms": 0.05}, "homo_lumo_gap_eV": {"r²SCAN+rVV10": 7.11, "HSE06-D3(BJ)": 7.27}}, {"state": "the path's start", "is": "a minimum", "energy_eV": -0.42, "lengths_Å": {"Ge159–Si15": 3.89, "H164–Si11": 1.71, "Ge159–H164": 1.65}, "stiff_vibrations_per_cm": [1695, 2124, 2133, 2150, 2171, 2194, 2236, 2264], "bonded_neighbours_Å": {"Si11": "H164 1.71, Si27 2.33, Si23 2.34, Si12 2.40", "Si15": "Si27 2.37, Si31 2.39, Si16 2.43", "Ge159": "H165 1.52, H166 1.53, H164 1.65, Si160 2.36", "H164": "Ge159 1.65, Si11 1.71"}, "loewdin_charges_e": {"Si11": 0.22, "Si15": -0.24, "Ge159": 0.36, "H164": -0.08, "mean of all atoms": 0.04}, "gap_eV": {"r²SCAN+rVV10": 0.95, "HSE06-D3(BJ)": 1.32}, "dipole_e_Å": 0.57}, {"state": "the saddle", "is": "a saddle", "energy_eV": -0.37, "lengths_Å": {"Ge159–Si15": 3.45, "H164–Si11": 1.71, "Ge159–H164": 1.72}, "angles_deg": {"H164–Ge159–Si15": 71, "Ge159–H164–Si11": 153}, "imaginary_wavenumber_per_cm": 24, "stiff_vibrations_per_cm": [1420, 2089, 2135, 2149, 2157, 2176, 2234, 2252], "bonded_neighbours_Å": {"Si11": "H164 1.71, Si27 2.32, Si23 2.36, Si12 2.40", "Si15": "Si27 2.35, Si31 2.39, Si16 2.42", "Ge159": "H165 1.52, H166 1.53, H164 1.72, Si160 2.35", "H164": "Si11 1.71, Ge159 1.72"}, "loewdin_charges_e": {"Si11": 0.2, "Si15": -0.18, "Ge159": 0.29, "H164": -0.07, "mean of all atoms": 0.04}, "gap_eV": {"r²SCAN+rVV10": 1.03, "HSE06-D3(BJ)": 1.35}, "dipole_e_Å": 0.43}, {"state": "the path's end", "is": "a minimum", "energy_eV": -2.75, "lengths_Å": {"Ge159–Si15": 2.39, "H164–Si11": 1.49, "Ge159–H164": 3.67}, "stiff_vibrations_per_cm": [2081, 2107, 2153, 2154, 2160, 2206, 2218, 2226], "bonded_neighbours_Å": {"Si11": "H164 1.49, Si23 2.36, Si27 2.36, Si12 2.41", "Si15": "Si27 2.36, Si31 2.36, Si16 2.41, Ge159 2.39", "Ge159": "H165 1.53, H166 1.53, Si160 2.37, Si15 2.39", "H164": "Si11 1.49"}, "loewdin_charges_e": {"Si11": 0.14, "Si15": 0.04, "Ge159": 0.11, "H164": -0.05, "mean of all atoms": 0.04}, "gap_eV": {"r²SCAN+rVV10": 1.97, "HSE06-D3(BJ)": 2.43}, "dipole_e_Å": 0.23}]}, "structures": {"about": "Positions in Å of the reacting groups and the atoms that hold them, with the vacuum along +z. The slab is periodic in its plane, so two bonded atoms may be printed a cell apart. The minima and saddles are r²SCAN+rVV10's.", "the path's start": "Si11 8.48 7.75 14.70; Si12 10.87 7.70 14.94; Si15 8.31 11.51 15.27; Si16 10.73 11.53 15.01; Si23 7.77 5.72 13.75; Si27 7.80 9.77 13.75; Si31 7.82 13.36 13.83; Ge159 7.82 8.59 17.80; Si160 5.90 9.96 17.55; H161 4.82 9.37 18.38; H162 6.23 11.33 17.99; H163 5.53 9.86 16.13; H164 7.96 7.86 16.33; H165 9.19 9.21 18.04; H166 7.69 7.30 18.61", "the saddle": "Si11 8.47 7.77 14.76; Si12 10.86 7.71 14.94; Si15 8.34 11.45 15.17; Si16 10.75 11.52 15.00; Si23 7.77 5.74 13.79; Si27 7.80 9.72 13.68; Si31 7.80 13.37 13.84; Ge159 8.27 9.18 17.77; Si160 6.62 10.76 18.34; H161 6.04 10.50 19.69; H162 7.28 12.09 18.30; H163 5.53 10.67 17.34; H164 8.00 8.35 16.30; H165 9.72 9.64 17.74; H166 8.21 7.86 18.55", "the path's end": "Si11 8.40 7.69 14.98; Si12 10.81 7.69 14.99; Si15 8.39 11.51 14.99; Si16 10.80 11.53 14.99; Si23 7.80 5.77 13.77; Si27 7.81 9.61 13.74; Si31 7.79 13.45 13.78; Ge159 7.33 11.26 17.12; Si160 6.24 13.20 17.92; H161 5.19 12.82 18.91; H162 7.20 14.13 18.56; H163 5.59 13.89 16.78; H164 7.86 7.70 16.37; H165 8.33 10.72 18.15; H166 6.27 10.17 16.93"}, "run_times": ["relaxations with the learned potential PET-MAD and D3(BJ) (158 atoms): 51 s on 8 vCPUs (AMD EPYC).", "r²SCAN+rVV10 relaxation in our DFT code, with the learned potential PET-MAD choosing the steps, 8 runs (158 to 166 atoms): 43 to 1,437 s each on 16 vCPUs (AMD EPYC, Intel Xeon).", "r²SCAN+rVV10 single point in our DFT code, with a search for lower electronic states, 11 runs (158 to 166 atoms): 116 to 500 s each on 16 vCPUs (AMD EPYC, Intel Xeon).", "search for the step's paths with the learned potential PET-MAD and D3(BJ) (166 atoms): 1,989 s on 16 vCPUs (AMD EPYC).", "r²SCAN+rVV10 relaxation of a molecule in our DFT code, with the learned potential PET-MAD choosing the steps (8 atoms): 19 s on 8 vCPUs (AMD EPYC).", "r²SCAN+rVV10 single point of a molecule in our DFT code, with a search for lower electronic states (8 atoms): 21 s on 8 vCPUs (AMD EPYC).", "r²SCAN+rVV10 search for saddles and their ends in our DFT code, with the learned potential PET-MAD choosing the steps (166 atoms): 6,398 s on 16 vCPUs (AMD EPYC).", "rev-vdW-DF2 single point of a molecule in our DFT code, with a search for lower electronic states (8 atoms): 23 s on 8 vCPUs (Intel Xeon).", "RPBE single point of a molecule in our DFT code, with a search for lower electronic states (8 atoms): 13 s on 8 vCPUs (Intel Xeon).", "HSE06-D3(BJ) single point of a molecule in our DFT code, with a search for lower electronic states (8 atoms): 26 s on 8 vCPUs (Intel Xeon).", "rev-vdW-DF2 single point in our DFT code, with a search for lower electronic states (158 atoms): 150 s on 16 vCPUs (AMD EPYC).", "RPBE single point in our DFT code, with a search for lower electronic states (158 atoms): 111 s on 16 vCPUs (AMD EPYC).", "HSE06-D3(BJ) single point in our DFT code, with a search for lower electronic states (158 atoms): 21 s on one H200.", "rev-vdW-DF2 single points on 3 structures in our DFT code, with a search for lower electronic states (166 atoms): 196 s on 16 vCPUs (AMD EPYC).", "RPBE single points on 3 structures in our DFT code, with a search for lower electronic states (166 atoms): 166 s on 16 vCPUs (AMD EPYC).", "HSE06-D3(BJ) single points on 3 structures in our DFT code, with a search for lower electronic states (166 atoms): 82 s on one H100.", "r²SCAN+rVV10 force constants by finite differences in our DFT code, 4 runs (158 to 166 atoms): 1,437 to 2,643 s each on 16 vCPUs (AMD EPYC, Intel Xeon).", "r²SCAN+rVV10 force constants by finite differences in our DFT code (8 atoms): 204 s on 8 vCPUs (Intel Xeon)."]}